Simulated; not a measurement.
{"formula": "V3WSe8", "space_group": "Cm", "property": "band gap and magnetic moments under pressure", "method": {"name": "r²SCAN+rVV10, from cells of slightly less and more volume with the shape and atoms relaxed, at 0 K", "program": "dft", "known_error": "In our tests of r²SCAN on nine mostly stiff crystals without moments, the gap's dE/d ln V was on average 1.0 eV from the measured one and its dE/dP 7 meV per GPa, though a soft crystal's error per GPa can be many times that, and those tests say nothing of a magnet's slopes."}, "notes": ["Its molecules, chains or layers are only weakly bound to one another, so the modulus, and any slope per GPa, is rough.", "The slopes leave out spin–orbit coupling, which can change them.", "The remaining notes are on the crystal's structure and ground state.", "r²SCAN+rVV10 can choose the wrong magnetic order, or give one to a crystal that really has none."], "caution": "Some of these results are doubtful; see the notes after them.", "structure": {"cell": {"a": 12.991, "b": 3.32, "c": 11.542, "beta": 98.62}, "sites": [["V", "2a", 0, 0, 0], ["V", "2a", 0.0006, 0, 0.5057], ["V", "2a", 0.5, 0, 0.2512], ["W", "2a", 0.5004, 0, 0.7443], ["Se", "2a", 0.1225, 0, 0.3556], ["Se", "2a", 0.1263, 0, 0.8549], ["Se", "2a", 0.3736, 0, 0.5577], ["Se", "2a", 0.3769, 0, 0.0639], ["Se", "2a", 0.6234, 0, 0.1054], ["Se", "2a", 0.6279, 0, 0.601], ["Se", "2a", 0.8743, 0, 0.8119], ["Se", "2a", 0.878, 0, 0.3147]], "relaxed_in": "r²SCAN+rVV10", "starting_structure": "a guess, made by putting other elements into another crystal's structure, and relaxing or resizing it with learned potentials"}, "values": {"gap_slope_with_pressure_meV_per_GPa": -67.2, "gap_slope_with_log_volume_eV": 2.29, "least_direct_gap_slope_with_log_volume_eV": 0.29, "log_moment_slope_with_log_volume": 0.87, "hydrostatic_bulk_modulus_GPa": 34.1}, "ground_state": {"method": "r²SCAN+rVV10", "program": "dft", "energy_above_hull_meV_per_atom": 21, "band_gap_eV": 0.09, "band_gap_with_spin_orbit_eV": 0.09, "magnetic_order": "antiferromagnetic"}, "notes_on_the_results": {"notes": ["With 1% less and more volume (steps of 0.01 in ln V), and the shape and atoms relaxed, in the same magnetic order, the pressure changes by +0.36 and −0.32 GPa, which is a bulk modulus of 34.1 GPa. Each 1% of volume changes a by 0.74%, b by 0.12% and c by 0.13%, and the angles too.", "The r²SCAN+rVV10 gap changes by −25 meV when squeezed and by +21 meV when stretched, so dE/d ln V is 2.29 eV and dE/dP is −67.2 meV per GPa.", "The least direct gap changes by −4 meV when squeezed and by +1 meV when stretched, so its dE/d ln V is 0.29 eV and its dE/dP is −8.6 meV per GPa. The two sides differ, so that slope is rough.", "The integral of the spin density's size, which is 0.38 μB per atom, changes by −0.93% when squeezed and by +0.81% when stretched, so d ln m/d ln V is 0.87.", "A slope of under 1 eV in the volume is within the method's error, so even its sign is unsure.", "The remaining notes are on the crystal's structure and ground state.", "Calculated moments can open a gap as narrow as this crystal's in one that is really a metal, as r²SCAN's do in TaSe₂, though a real gap may also be wider."]}, "run_times": {"this_property": ["r²SCAN+rVV10 relaxation in a fixed cell, 9 runs (24 atoms, 180 k-points, spin-polarised): from 91 s (1 step) to 4.1 min (5 steps) on 16 vCPUs (AMD EPYC), summing to 24 min.", "r²SCAN+rVV10 single point with band energies, 3 runs (24 atoms, 180 k-points, spin-polarised): from 2.7 min to 5.7 min (both of those: bands at 98 k-points) on 16 vCPUs (AMD EPYC), summing to 12 min.", "Together these used 9.6 vCPU-hours."]}}